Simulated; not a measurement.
{"formula": "Rb2TeBr6", "space_group": "Fm-3m", "property": "the gap and the moments in HISS, a hybrid with two range separations", "method": {"name": "a middle-range hybrid, starting from the crystal as relaxed in r²SCAN+rVV10", "program": "dft", "run_in": "HISS", "in_general": "HISS has exact exchange only at middle range (Lucero et al., 2012). Spin–orbit coupling and zero-point motion are left out. Allowing for those, in our tests it usually beat HSE06 in main-group semiconductors above 1.5 eV (tetrahedral ones mostly within 0.3), copper and silver halides, and wide-gap ionic crystals, though there it stays too narrow. Narrower gaps were too wide, and transition-metal oxides' by up to 3 eV. The DFT code gives the levels and the moments, and our own scripts find the band edges among them.", "caveats": ["The authors of HISS fitted its three parameters partly to the band gaps of a small set of solids, and this crystal may have been among them."]}, "notes": ["The DFT code calculated the crystal as relaxed in r²SCAN+rVV10, with no atom moved, in HISS, which has exact exchange only at middle range, on PBE: at most 36%, where two electrons are 0.8 Å apart, and none where they meet or are far apart."], "structure": {"cell": {"a": 10.701}, "sites": [["Rb", "8c", 0.25, 0.25, 0.25], ["Te", "4a", 0, 0, 0], ["Br", "24e", 0.2528, 0, 0]], "relaxed_in": "r²SCAN+rVV10", "starting_structure": "a calculated one from the Materials Project"}, "values": {"band_gap_by_HISS_in_eV": 2.61, "excess_of_the_least_direct_gap_over_the_band_gap_by_HISS_in_eV": 0.35}, "notes_on_the_results": {"notes": ["Band gap (HISS): 2.61 eV, indirect, from X to L. The least direct gap is 2.96 eV, at L. r²SCAN+rVV10's own gap is 2.01 eV, from W to L, and its least direct gap is 2.33 eV."]}, "run_times": {"this_calculation": ["HISS single point with band energies (9 atoms, 3×3×3 k-mesh, bands at 3 k-points): 1.7 min on 16 vCPUs (AMD EPYC)."]}}